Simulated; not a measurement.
{"formula": "V3S5", "space_group": "P1", "property": "effective masses", "method": {"name": "r²SCAN without spin–orbit coupling or phonons, as the bare bands' conductivity masses, averaged over each edge's carriers at 300 K", "program": "The DFT code and BoltzTraP2 26.3.1"}, "notes": ["A carrier's mass is the harmonic mean over directions.", "The distance to the next band is the least at one k-point, among the states within 0.1 eV of the edge.", "The moments are held in their order, which a real crystal may have lost at 300 K. Another order, even of nearly the same energy, can halve or double a heavy mass.", "The remaining notes are on the crystal's structure and ground state.", "r²SCAN can choose the wrong magnetic order, or give one to a crystal that really has none."], "caution": "Some of these results are doubtful; see the notes after them.", "structure": {"cell": {"a": 5.58, "b": 7.112, "c": 7.832, "alpha": 110.81, "beta": 97.18, "gamma": 104.92}, "sites": [["V", "1a", 0, 0, 0], ["V", "1a", 0.0706, 0.2906, 0.8008], ["V", "1a", 0.1991, 0.3955, 0.3934], ["V", "1a", 0.4132, 0.8018, 0.7985], ["V", "1a", 0.6074, 0.1938, 0.1935], ["V", "1a", 0.7991, 0.598, 0.5958], ["S", "1a", 0.0444, 0.652, 0.8916], ["S", "1a", 0.1024, 0.9419, 0.7042], ["S", "1a", 0.2411, 0.0559, 0.2921], ["S", "1a", 0.3028, 0.3406, 0.1008], ["S", "1a", 0.4331, 0.4503, 0.6922], ["S", "1a", 0.4956, 0.7368, 0.498], ["S", "1a", 0.6396, 0.852, 0.0927], ["S", "1a", 0.7032, 0.1453, 0.8995], ["S", "1a", 0.8427, 0.2525, 0.4946], ["S", "1a", 0.9007, 0.5401, 0.3025]], "relaxed_in": "r²SCAN", "starting_structure": "a guess, made by putting other elements into another crystal's structure, and relaxing or resizing it with learned potentials"}, "values": {"electron_mass_mₑ": 3.8, "electron_masses_by_direction_mₑ": {"at 16° from the normal to the bc plane": 2.2, "at 19° from c": 4.9, "at 11° from b": 7.0}, "electron_density_of_states_mass_mₑ": 4.9, "effective_density_of_conduction_states_at_300_K_per_cm3": 2.7e+20, "distance_to_the_next_conduction_band_of_its_spin_eV": 0.07, "hole_mass_mₑ": 3.2, "hole_masses_by_direction_mₑ": {"at 35° from the normal to the ab plane": 1.8, "at 7° from the normal to the bc plane": 3.2, "at 29° from b": 22}, "hole_density_of_states_mass_mₑ": 3.2, "effective_density_of_valence_states_at_300_K_per_cm3": 1.5e+20, "distance_to_the_next_valence_band_of_its_spin_eV": 0.03}, "ground_state": {"method": "r²SCAN", "program": "dft", "energy_above_hull_meV_per_atom": 55, "magnetic_order": "antiferromagnetic"}, "notes_on_the_results": {"notes": ["The gap of these bands, 0.15 eV, is well under HSE06's, 0.74, but HSE06 can overstate the gaps of such compounds, so either may be the nearer.", "The real crystal may be a metal, without these band edges.", "The magnetic cell is twice as large as the crystal's primitive cell. That folds the bands, so the next band can be the same one, brought from another wavevector.", "The remaining notes are on the crystal's structure and ground state.", "Another structure of this formula, one from the Materials Project in space group P-1, lies 30 meV per atom below the crystal.", "Calculated moments can open a gap as narrow as this crystal's in one that is really a metal, as r²SCAN's do in TaSe₂, though a real gap may also be wider."], "on_the_method": {"known_error": "We have no test on magnets or on bands as narrow as its electrons' and holes', whose masses depend strongly on the functional, and whose real carriers often hop as small polarons."}}, "run_times": {"this_property": ["r²SCAN single point with band energies, 6 runs (32 atoms, 192 k-points, spin-polarised): from 9.3 min to 21 min (both of those: bands at 320 k-points) on 16 vCPUs, summing to 85 min.", "BoltzTraP2, band interpolation and Boltzmann transport (32 atoms, 16 bands, 441 irreducible k-points): 7 s on 4 vCPUs (Intel Xeon).", "Together these used 23 vCPU-hours."]}}